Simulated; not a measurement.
{"formula": "Ba2Sr6RhPt", "space_group": "Fm-3m", "property": "relaxed structure and formation energy", "method": {"name": "r²SCAN", "program": "our DFT code", "known_error": "On alloys and other crystals with few anions or none in our tests, it missed measured formation enthalpies by 0.05 eV per atom and volumes by 1.5% on average. Its competing phases and elements may have used any of our builds. Put on one zero, their energies agreed within 0.13 meV per atom in nine of ten, but about one magnetic run in fifty ended in another state."}, "notes": ["A learned potential took the relaxation's first steps, and DFT finished it. No distortion of lower symmetry was looked for, except any that an order of spins or orbitals brings, so the crystal may be unstable against one.", "The values with spin–orbit coupling rest on a further run, with no atom moved and the spins started along c. All the others leave it out. In our tests on six compounds, our DFT code and VASP differed by 0.01 eV per atom on average in the coupling's effect on the formation energy.", "The hull is built from a list of measured and predicted phases of these elements, in the same method. Most of those were relaxed by a learned potential and then loosely by DFT, which in a few left the potential's cell as it was.", "In our tests the cohesive energies of 22 transition metals missed by 0.4 eV per atom on average, and a compound carries its elements' errors in proportion.", "The states at the Fermi level are averaged over about 0.1 eV.", "The formation energy is relative to bcc Ba, fcc Sr (ferromagnetic in r²SCAN, unlike the real metal; the moments lower that metal by about 8 meV per Sr atom), fcc Rh and fcc Pt.", "Our list of phases has no other structure of this formula, so none was compared."], "caution": "Some of these results are doubtful; see the notes after them.", "values": {"formation_energy_eV_per_atom": -0.279, "energy_above_hull_meV_per_atom": 51, "cohesive_energy_eV_per_atom": 2.88, "band_gap_eV": 0.0, "states_at_fermi_level_per_eV_per_atom": 0.64, "unenhanced_sommerfeld_coefficient_mJ_per_K2_per_mol_of_atoms": 1.52, "density_g_per_cm3": 4.07, "volume_Å3_per_atom": 44.87, "magnetic_order": "ferromagnetic", "kind_of_order_is_decided_in_this_method": true, "net_moment_μB_per_formula_unit": 1.6, "formation_energy_with_spin_orbit_eV_per_atom": -0.264, "band_gap_with_spin_orbit_eV": 0.0, "dimensions_of_bonding": 3, "is_polar": false, "nearest_neighbours_Å": {"Sr–Rh": 3.02, "Sr–Pt": 3.06, "Ba–Sr": 4.3}, "neighbours": {"Ba": "12 Sr at 4.30 Å [cuboctahedron]", "Sr": "1 Rh at 3.02 Å, 1 Pt at 3.06 Å (Rh–Sr–Pt 180°), 8 Sr (4 at 4.27 and 4 at 4.33 Å) and 4 Ba at 4.30 Å", "Rh": "6 Sr at 3.02 Å [octahedron]", "Pt": "6 Sr at 3.06 Å [octahedron]"}, "lowest_mixture_of_other_formulas": [{"formula": "Sr3Pt", "space_group": "P6_322", "share_of_atoms": 0.4, "formation_energy_eV_per_atom": -0.571, "structure_is_from": "OQMD"}, {"formula": "Sr6Rh", "space_group": "Pnma", "share_of_atoms": 0.35, "formation_energy_eV_per_atom": -0.149, "structure_is_from": "Alexandria"}, {"formula": "Ba4Rh", "space_group": "P3_121", "share_of_atoms": 0.25, "formation_energy_eV_per_atom": -0.199, "structure_is_by_analogy": true}], "energy_above_that_mixture_meV_per_atom": 51}, "structure": {"cell": {"a": 12.152}, "sites": [["Ba", "8c", 0.25, 0.25, 0.25], ["Sr", "24e", 0.2483, 0, 0], ["Rh", "4a", 0, 0, 0], ["Pt", "4b", 0.5, 0.5, 0.5]], "relaxed_in": "r²SCAN", "before_relaxation": {"source": "a calculated one from the Alexandria database", "space_group": "Fm-3m", "cell": {"a": 12.141}, "sites": [["Ba", "8c", 0.25, 0.25, 0.25], ["Sr", "24e", 0.2485, 0, 0], ["Rh", "4a", 0, 0, 0], ["Pt", "4b", 0.5, 0.5, 0.5]]}}, "notes_on_the_results": {"notes": ["DFT often gives a metal weak moments that the real one lacks, so this one's may not be real.", "Its states at the Fermi level have no value with spin–orbit coupling, since the ground state and the further runs with it and without it don't all have the same net moment, which may or may not be the coupling's doing."]}, "run_times": {"relaxation_and_ground_state": ["The learned potential PET-MAD, first guess at the structure, which DFT may not use (10 atoms): 12 s on 4 vCPUs (Intel Xeon).", "Our DFT code, r²SCAN single point, 3 runs (10 atoms): from 8 s (4×4×4 k-mesh, light settings) to 20 s (3×3×3 k-mesh, spin-polarised) on 4 vCPUs, summing to 47 s.", "Our DFT code, r²SCAN single point, 2 runs (20 atoms, 32 k-points, spin-polarised, light settings): 14 to 17 s each on 16 vCPUs (AMD EPYC).", "Our DFT code, r²SCAN relaxation, 3 runs (10 atoms): from 10 s (6×6×6 k-mesh, 4 steps) to 19 s (5×5×5 k-mesh, spin-polarised, 5 steps) on 16 vCPUs (AMD EPYC), summing to 46 s.", "Our DFT code, r²SCAN single point with band energies (10 atoms, 6×6×6 k-mesh, bands at 29 k-points, spin-polarised): 22 s on 16 vCPUs (AMD EPYC).", "Our DFT code, r²SCAN single point with density of states (10 atoms, 4×4×4 k-mesh, 8×8×8 k-mesh for the density of states, spin-polarised): 18 s on 16 vCPUs (AMD EPYC).", "Our DFT code, r²SCAN+SOC single point with density of states (10 atoms, 4×4×4 k-mesh, 8×8×8 k-mesh for the density of states): 72 s on 16 vCPUs (AMD EPYC).", "Together these used 54 vCPU-minutes."]}}